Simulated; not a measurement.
{"property": "hyperfine couplings of a paramagnetic defect, as ESR and ENDOR would see them", "host": "wurtzite GaN", "formula": "GaN", "defect": "Cd on a site of Ga next to Fe on a site of Ga", "symbol": "Cd_Ga–Fe_Ga", "charge": 1, "spin_S": "5/2", "method": "Every coupling is calculated by DFT, and not measured, in the plane-wave PAW program VASP 6.6.1 (a patched build), with the tensors as in Szász, Hornos, Marsman and Gali (Phys. Rev. B 88, 075202). Each is under its method's name: the screened hybrid HSE06; DD-PBE0, an unscreened hybrid with a share of 1/ε∞ = 0.184 of exact exchange (with ε∞ from r²SCAN in our DFT code); the meta-GGA r²SCAN; or the GGA PBEsol. With less exact exchange a trapped carrier tends to spread further. The cell has 156 sites, on r²SCAN's lattice from our DFT code, with the Γ point alone, a cutoff of 405 eV and the PAW files Cd_GW, Fe_pv, Ga_d_GW and N. The starting structure and the spin came from an earlier search over sites, shapes and spins, in r²SCAN and HSE06 in our DFT code. HSE06 relaxed it at that spin, aiming at forces under 0.05 eV/Å. Each method was then made self-consistent at that one structure and spin, from HSE06's orbitals. To show the one k-point's error, which is probably smaller in the hybrids, PBEsol was also run on a 2×2×2 Monkhorst–Pack mesh. The contact term includes VASP's perturbative term for the core's polarisation at Fe and N, which VASP finds with a GGA's potential in every method. It leaves out the frozen core's polarisation at Cd and Ga. No zero-field splitting is given, since this method can't give one for spins on heavier atoms or on separate anions. The calculation is scalar-relativistic, with no spin–orbit coupling, and so has no g shift and no orbital term. It has no vibrations either. Nuclear spins, moments and abundances are from EasySpin's table, after Stone (IAEA INDC(NDS)-0658 and 0650).", "lab_check": "For transition-metal guests' own nuclei, the method missed its check against 28 measured couplings: HSE06's median error in a coupling's size was 39%, with 8 within 30%. DD-PBE0's was 39%, r²SCAN's 51% and PBEsol's 48%. Even the 16 d³ and d⁵ ions of V to Fe, which have little orbital moment, were all too small in size in HSE06, by 30 to 57%. The 5 d⁷ and d⁸ ions of Co, Ni and Cu, whose orbital term is left out, were all too large, by 15 to 216%. For nuclei other than transition-metal guests' own, the method passed its check against 73 measured couplings of 45 centres: HSE06's median error in a coupling's size was 7%, with 65 within 30%. DD-PBE0's was 7%, r²SCAN's 10% and PBEsol's 19%. HSE06's median error in 16 measured quadrupole couplings' sizes was 8%, and 58 of 71 centres had the point group of their source's model. Signs weren't checked, and many of the measured values were read from abstracts or from others' tables. Another 8 measured centres have no finished calculation.", "known_error": "In tests in HSE06 on a few centres, the largest coupling of the atom with the most spin changed by up to 7% in a cell twice as large (5 centres, in SiC, AlN, Si₃N₄ and HfO₂), by up to 3% with a higher cutoff and finer grids (9 centres), and by under 1% when relaxed further (10). In the first two of those tests, weaker couplings changed by up to 11% and 6%. All of those were at the Γ point. For five more centres in smaller cells of InGaZnO₄, In₂O₃ and ZnO, three of them at a mean-value point, the higher cutoff and finer grids changed none by over 4%. In narrower gaps the spin reaches further, and the errors are larger: for Se⁺ in Si, in PBEsol, 512 sites on a mesh changed the nearest Si's coupling by about 20%, and a weaker one by over a factor of two. Each PAW file was tested on a few small radicals or free ions, against all-electron X2C in PySCF in the same functional, with the coupling's operator by our own code. Each isotope below has VASP's error in a for the worst test with s-like spin, and for the worst with pure p or d spin, whose a comes from polarisation alone, where there was such a test. Those errors are percentages of the all-electron HSE06 value, and a positive one lies on the side away from zero. With p or d spin, much of r²SCAN's and PBEsol's difference from HSE06 in a is this error in the core's treatment, so b and the atoms' spins compare the functionals more fairly. The field gradients weren't tested in that way. Quadrupole couplings of B, Zn, Ga, Ge and In may be somewhat off. Searching 61 defects again, with three times the random moves, found a lower state at 7 of their 183 stable charges (4%).", "definitions": "Couplings are for H = S·A·I, with the state's whole spin S, and include the sign of the isotope's magnetic moment. The isotropic part a is the contact term. The axial part b is half of the dipolar principal value of largest size, so an axial tensor has a + 2b along its axis and a − b across it. At g = 2, 28.0 MHz splits a line by 1 mT. Vzz is the electric field gradient's principal value of largest size, and η is |Vxx − Vyy|/|Vzz|. In the methods other than HSE06, b and Vzz are from the principal values whose axes lie nearest to HSE06's. An atom's spin is the net spin, in electrons, of all the space that is nearer to it than to any other atom, so a vacancy's is shared among its neighbours. The parts by angular momentum are those within its PAW sphere, which misses much of a diffuse orbital and can take in some of a neighbour's. Places are in Å from the defect's middle. They and the axes are in the Cartesian frame of the primitive cell below. A small v is a vacancy.", "notes": ["The search's lowest state has opposed spins, whose couplings one determinant can't give, so the state with those spins parallel is given by our choice.", "Another state, with Sz = 3/2, was relaxed too, and in HSE06 lies 0.03 eV below this one, which is too close to tell which is the ground state. That one has opposed spins, and so is a mixture of spin states, whose own energies usually lie further apart.", "In r²SCAN, PBEsol and PBEsol on the mesh a level is partly filled, or a filled one lies above an empty one, so there the state isn't a gapped ground state at this spin.", "Spin lies in the d shell of Fe. Except in high-spin d⁵ and octahedral d³, the missing orbital term can change its couplings by up to a factor of three, or even their sign."], "structure_in_HSE06": {"in_words": "One Cd lies on a 4-fold site of Ga, with 4 N at 2.13 to 2.26 Å. One Fe lies on a 4-fold site of Ga, with 4 N at 1.85 to 1.96 Å. Those two atoms are 3.19 Å apart.", "atoms_as_element_x_y_z_spin": ["Cd -1.59 0.01 -0.02 0.03", "Fe 1.59 -0.01 0.02 3.76", "N 0.23 -1.04 -0.67 -0.09", "N 3.13 -0.93 -0.61 -0.04", "N 1.56 1.83 -0.60 0.16", "N 1.57 0.00 1.98 0.16", "N -1.61 2.04 -0.64 0.07", "N -3.35 -1.02 -0.63 0.03", "N -1.63 0.00 2.24 0.56"]}, "spin_on_all_atoms_by_element": {"HSE06": {"Cd": 0.03, "Fe": 3.76, "Ga": 0.09, "N": 1.11}, "DD-PBE0": {"Cd": 0.04, "Fe": 3.62, "Ga": 0.1, "N": 1.24}, "r²SCAN": {"Cd": 0.03, "Fe": 3.51, "Ga": 0.1, "N": 1.36}, "PBEsol": {"Cd": 0.04, "Fe": 3.21, "Ga": 0.17, "N": 1.59}, "PBEsol on the mesh": {"Cd": 0.04, "Fe": 3.19, "Ga": 0.18, "N": 1.58}}, "isotopes": {"¹¹¹Cd": {"I": "1/2", "γ/2π_MHz/T": -9.069, "natural_abundance_percent": 12.8, "tests_on_radicals": {"with s-like spin": {"all_electron_a_in_HSE06_MHz": -3658, "VASP's_error_percent": {"HSE06": -2, "r²SCAN": -4, "PBEsol": 2}}, "VASP's_error_in_b_in_HSE06_percent": 3}}, "⁵⁷Fe": {"I": "1/2", "γ/2π_MHz/T": 1.379, "natural_abundance_percent": 2.119, "tests_on_radicals": {"with pure d spin": {"all_electron_a_in_HSE06_MHz": -40.0, "VASP's_error_percent": {"HSE06": -3, "r²SCAN": 23, "PBEsol": 2}}}}, "⁶⁹Ga": {"I": "3/2", "γ/2π_MHz/T": 10.248, "Q_barn": 0.171, "natural_abundance_percent": 60.108, "tests_on_radicals": {"with s-like spin": {"all_electron_a_in_HSE06_MHz": 1783, "VASP's_error_percent": {"HSE06": -1, "r²SCAN": -3, "PBEsol": 0}}, "with pure p spin": {"all_electron_a_in_HSE06_MHz": -310, "VASP's_error_percent": {"HSE06": 22, "r²SCAN": 31, "PBEsol": 5}}, "VASP's_error_in_b_in_HSE06_percent": -2}}, "¹⁴N": {"I": "1", "γ/2π_MHz/T": 3.078, "Q_barn": 0.02044, "natural_abundance_percent": 99.632, "tests_on_radicals": {"with s-like spin": {"all_electron_a_in_HSE06_MHz": 127, "VASP's_error_percent": {"HSE06": 2, "r²SCAN": 13, "PBEsol": 5}}, "with pure p spin": {"all_electron_a_in_HSE06_MHz": 26.2, "VASP's_error_percent": {"HSE06": 6, "r²SCAN": 67, "PBEsol": 22}}, "VASP's_error_in_b_in_HSE06_percent": 3}}}, "about_the_shells": "No symmetry was imposed on the runs. The approximate point group has those of the crystal's operations that keep the nearby atoms within 0.07 Å (0.2 Å in a flexible network, if its bonds match), and the main spins and their couplings within 15%, in HSE06 or on a mesh if one was run. Spins and tensors are averaged over it, since the supercell and its k-point often have less symmetry than the defect. Where they split like nuclei by more than that, the group found is too low. A shell is the nuclei of one element that lie about as far from the defect's middle and whose principal values match within about 5% of the largest, by symmetry or by chance. Its values are their mean, and its place, neighbours and axis are those of one of them. Only the defect's own atoms, those with the most spin and the most strongly coupled are given, and none that lies nearly as close to the defect's image in the next cell. The values are for one frozen structure, whose spin can be gathered on fewer atoms than ESR finds. A real centre that hops or tunnels between like distortions shows their average, and one on another of the host's sites may differ.", "approximate_point_group": "C1", "shells": [{"nucleus": "¹¹¹Cd", "count": 1, "role": "the defect's own", "place_Å": "-1.59 0.01 -0.02", "from_the_nearest_atom_with_the_most_spin_Å": 3.19, "neighbours": "4 N at 2.13 to 2.26 Å", "spin_on_each_atom": {"HSE06": 0.035, "DD-PBE0": 0.036, "r²SCAN": 0.031, "PBEsol": 0.037, "PBEsol on the mesh": 0.043}, "spin_in_its_sphere_in_HSE06": {"s": -0.012, "p": 0.022, "d": 0.029, "f": 0.002}, "isotropic_a_MHz": {"HSE06": 61.6, "DD-PBE0": 55.9, "r²SCAN": 34.7, "PBEsol": 13.4, "PBEsol on the mesh": 16.0}, "axial_b_MHz": {"HSE06": -10.7, "DD-PBE0": -9.58, "r²SCAN": -7.04, "PBEsol": -5.13, "PBEsol on the mesh": -5.27}, "principal_values_in_HSE06_MHz": [75.8, 69.0, 40.1], "axis_of_b_in_HSE06": "0.12 -0.12 0.99"}, {"nucleus": "⁵⁷Fe", "count": 1, "role": "the defect's own and the one with the most spin in HSE06", "place_Å": "1.59 -0.01 0.02", "neighbours": "4 N at 1.85 to 1.96 Å", "spin_on_each_atom": {"HSE06": 3.764, "DD-PBE0": 3.623, "r²SCAN": 3.507, "PBEsol": 3.205, "PBEsol on the mesh": 3.192}, "spin_in_its_sphere_in_HSE06": {"s": 0.02, "p": 0.07, "d": 3.593}, "isotropic_a_MHz": {"HSE06": -11.2, "DD-PBE0": -10.8, "r²SCAN": -8.12, "PBEsol": -8.91, "PBEsol on the mesh": -8.86}, "core's_part_of_a_in_HSE06_MHz": -24.8, "axial_b_MHz": {"HSE06": 1.59, "DD-PBE0": 1.87, "r²SCAN": 1.97, "PBEsol": 2.49, "PBEsol on the mesh": 2.54}, "principal_values_in_HSE06_MHz": [-13.7, -11.8, -8.01], "axis_of_b_in_HSE06": "0.01 -0.51 0.86"}, {"nucleus": "⁶⁹Ga", "count": 1, "place_Å": "0.01 -2.84 0.05", "from_the_nearest_atom_with_the_most_spin_Å": 3.25, "neighbours": "4 N at 1.92 to 1.95 Å", "spin_on_each_atom": {"HSE06": 0.015, "DD-PBE0": 0.015, "r²SCAN": 0.016, "PBEsol": 0.019, "PBEsol on the mesh": 0.019}, "spin_in_its_sphere_in_HSE06": {"s": 0.004, "p": 0.012, "d": 0.001}, "isotropic_a_MHz": {"HSE06": 15.5, "DD-PBE0": 14.6, "r²SCAN": 15.3, "PBEsol": 15.4, "PBEsol on the mesh": 17.3}, "axial_b_MHz": {"HSE06": 1.46, "DD-PBE0": 1.56, "r²SCAN": 1.66, "PBEsol": 1.89, "PBEsol on the mesh": 1.85}, "principal_values_in_HSE06_MHz": [18.4, 14.2, 13.9], "axis_of_b_in_HSE06": "0.06 0.92 -0.40", "quadrupole_coupling_eQVzz/h_MHz": {"HSE06": 11.8, "DD-PBE0": 11.4, "r²SCAN": 10.3, "PBEsol": 10.3, "PBEsol on the mesh": 10.5}, "η_in_HSE06": 0.83}, {"nucleus": "⁶⁹Ga", "count": 1, "place_Å": "0.01 -0.94 -2.63", "from_the_nearest_atom_with_the_most_spin_Å": 3.22, "neighbours": "4 N at 1.93 to 1.97 Å", "spin_on_each_atom": {"HSE06": 0.015, "DD-PBE0": 0.015, "r²SCAN": 0.016, "PBEsol": 0.019, "PBEsol on the mesh": 0.019}, "spin_in_its_sphere_in_HSE06": {"s": 0.004, "p": 0.012}, "isotropic_a_MHz": {"HSE06": 14.8, "DD-PBE0": 14.3, "r²SCAN": 15.6, "PBEsol": 16.3, "PBEsol on the mesh": 15.8}, "axial_b_MHz": {"HSE06": 1.53, "DD-PBE0": 1.62, "r²SCAN": 1.7, "PBEsol": 1.95, "PBEsol on the mesh": 1.95}, "principal_values_in_HSE06_MHz": [17.9, 13.5, 13.1], "axis_of_b_in_HSE06": "0.14 0.07 0.99", "quadrupole_coupling_eQVzz/h_MHz": {"HSE06": 18.3, "DD-PBE0": 17.9, "r²SCAN": 16.6, "PBEsol": 16.3, "PBEsol on the mesh": 16.6}, "η_in_HSE06": 0.38}, {"nucleus": "⁶⁹Ga", "count": 1, "place_Å": "-1.63 1.90 2.66", "from_the_nearest_atom_with_the_most_spin_Å": 4.58, "neighbours": "4 N at 1.93 to 1.95 Å", "spin_on_each_atom": {"HSE06": -0.007, "DD-PBE0": -0.005, "r²SCAN": -0.005, "PBEsol": -0.001, "PBEsol on the mesh": -0.001}, "spin_in_its_sphere_in_HSE06": {"s": -0.005, "p": -0.009, "d": 0.007}, "isotropic_a_MHz": {"HSE06": -17.1, "DD-PBE0": -15.4, "r²SCAN": -13.5, "PBEsol": -8.38, "PBEsol on the mesh": -8.63}, "axial_b_MHz": {"HSE06": 0.35, "DD-PBE0": 0.39, "r²SCAN": 0.41, "PBEsol": 0.41, "PBEsol on the mesh": 0.37}, "principal_values_in_HSE06_MHz": [-17.6, -17.2, -16.4], "axis_of_b_in_HSE06": "-0.32 0.44 0.84", "quadrupole_coupling_eQVzz/h_MHz": {"HSE06": 14.6, "DD-PBE0": 13.4, "r²SCAN": 11.1, "PBEsol": 9.67, "PBEsol on the mesh": 10.0}, "η_in_HSE06": 0.11}, {"nucleus": "⁶⁹Ga", "count": 1, "place_Å": "-3.28 -0.96 2.66", "from_the_nearest_atom_with_the_most_spin_Å": 5.62, "neighbours": "4 N at 1.93 to 1.95 Å", "spin_on_each_atom": {"HSE06": -0.007, "DD-PBE0": -0.006, "r²SCAN": -0.005, "PBEsol": -0.001, "PBEsol on the mesh": -0.001}, "spin_in_its_sphere_in_HSE06": {"s": -0.005, "p": -0.009, "d": 0.007}, "isotropic_a_MHz": {"HSE06": -17.0, "DD-PBE0": -15.5, "r²SCAN": -13.9, "PBEsol": -8.58, "PBEsol on the mesh": -8.93}, "axial_b_MHz": {"HSE06": 0.32, "DD-PBE0": 0.38, "r²SCAN": 0.41, "PBEsol": 0.42, "PBEsol on the mesh": 0.35}, "principal_values_in_HSE06_MHz": [-17.4, -17.1, -16.3], "axis_of_b_in_HSE06": "-0.45 -0.14 0.88", "quadrupole_coupling_eQVzz/h_MHz": {"HSE06": 14.8, "DD-PBE0": 13.6, "r²SCAN": 11.4, "PBEsol": 9.98, "PBEsol on the mesh": 10.2}, "η_in_HSE06": 0.08}, {"nucleus": "¹⁴N", "count": 1, "place_Å": "-1.63 0.00 2.24", "from_the_nearest_atom_with_the_most_spin_Å": 3.91, "neighbours": "3 Ga at 1.95 Å and 1 Cd at 2.26 Å", "spin_on_each_atom": {"HSE06": 0.557, "DD-PBE0": 0.489, "r²SCAN": 0.357, "PBEsol": 0.251, "PBEsol on the mesh": 0.273}, "spin_in_its_sphere_in_HSE06": {"s": 0.014, "p": 0.375}, "isotropic_a_MHz": {"HSE06": 4.08, "DD-PBE0": 3.32, "r²SCAN": 4.74, "PBEsol": 1.56, "PBEsol on the mesh": 1.68}, "core's_part_of_a_in_HSE06_MHz": -5.5, "axial_b_MHz": {"HSE06": 5.45, "DD-PBE0": 4.82, "r²SCAN": 3.6, "PBEsol": 2.42, "PBEsol on the mesh": 2.54}, "principal_values_in_HSE06_MHz": [15.0, -1.42, -1.32], "axis_of_b_in_HSE06": "0.05 -0.02 1.00", "quadrupole_coupling_eQVzz/h_MHz": {"HSE06": 3.79, "DD-PBE0": 3.21, "r²SCAN": 1.94, "PBEsol": 1.1, "PBEsol on the mesh": 1.22}, "η_in_HSE06": 0.05}, {"nucleus": "⁶⁹Ga", "count": 1, "place_Å": "0.02 -0.96 2.66", "from_the_nearest_atom_with_the_most_spin_Å": 3.22, "neighbours": "4 N at 1.93 to 1.95 Å", "spin_on_each_atom": {"HSE06": 0.004, "DD-PBE0": 0.006, "r²SCAN": 0.006, "PBEsol": 0.012, "PBEsol on the mesh": 0.012}, "spin_in_its_sphere_in_HSE06": {"s": -0.003, "p": -0.002, "d": 0.01}, "isotropic_a_MHz": {"HSE06": -12.9, "DD-PBE0": -10.9, "r²SCAN": -8.66, "PBEsol": -2.75, "PBEsol on the mesh": -2.97}, "axial_b_MHz": {"HSE06": -0.67, "DD-PBE0": -0.71, "r²SCAN": -0.72, "PBEsol": -0.77, "PBEsol on the mesh": -0.73}, "principal_values_in_HSE06_MHz": [-14.2, -12.8, -11.7], "quadrupole_coupling_eQVzz/h_MHz": {"HSE06": 12.8, "DD-PBE0": 11.4, "r²SCAN": 8.7, "PBEsol": 6.75, "PBEsol on the mesh": 6.99}, "η_in_HSE06": 0.56}], "agreement_between_methods": {"about": "Each is against HSE06. The overlap is 1 − Σ|s − s′|/Σ(|s| + |s′|) over all atoms, and is 1 where their spins are the same. The counts and the mean are over the shells above that have a principal value of 5 MHz or more in HSE06, and the mean is of the changes' sizes, in the principal value whose axis lies nearest to that of HSE06's largest.", "DD-PBE0": {"overlap_of_the_atoms'_spins": 0.96, "shells_with_the_same_sign_of_a": "8 of 8", "same_strongest_shell": true, "mean_change_in_the_largest_principal_value_percent": 8}, "r²SCAN": {"overlap_of_the_atoms'_spins": 0.91, "shells_with_the_same_sign_of_a": "8 of 8", "same_strongest_shell": true, "mean_change_in_the_largest_principal_value_percent": 19}, "PBEsol": {"overlap_of_the_atoms'_spins": 0.83, "shells_with_the_same_sign_of_a": "8 of 8", "same_strongest_shell": false, "mean_change_in_the_largest_principal_value_percent": 41}}, "host_crystal": {"space_group": "P6_3mc", "primitive_cell_Å": ["3.1839 0.0000 0.0000", "-1.5920 2.7574 0.0000", "0.0000 0.0000 5.1846"], "supercell_matrix": [[3, -1, 1], [-2, -3, 2], [1, -2, -2]], "nearest_image_Å": 12.6}, "run_times": ["a rough start in PBEsol or PBEsol+U, an HSE06 relaxation, and the couplings in HSE06 and then in the three other methods, and in PBEsol on a mesh, in VASP (156 atoms): 15,974 s on 32 vCPUs (AMD EPYC).", "a rough start in PBEsol or PBEsol+U and an HSE06 relaxation of the other state, in VASP (156 atoms): 28,239 s on 32 vCPUs (AMD EPYC)."]}